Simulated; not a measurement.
{"formula": "K2PtCl6", "space_group": "Fm-3m", "property": "doping limits", "method": {"name": "r²SCAN+rVV10 supercells of the charged native defects, at one k-point, corrected for their size, and set against HSE06's band edges", "program": "VASP 6.6.1, with our DFT code for the band edges and the permittivity, and pydefect 0.10.1 for the correction", "known_error": "Where two crystals' limits differed by 0.75 eV or more, the one with the lower value had reached the higher measured carrier density in 26 of 26 p-type pairs, mostly against three oxides, and 36 of 47 n-type ones, and in wide gaps the limits can be too hopeful by 0.7 eV or more."}, "notes": ["A limit is the Fermi level at which the first of these native defects costs nothing, and says nothing of whether a dopant dissolves or is shallow. The growth may be as rich in Cl as the element is at 0 K, and isn't limited by the hot gas.", "The remaining notes are on the crystal's structure and ground state.", "In our tests on compounds of Rh, Ir, Pd, Pt or Au with oxygen or a halogen, the gap in r²SCAN+rVV10 was typically 30 to 50% narrower than HSE06's, which may itself be too wide.", "With spin–orbit coupling a gap in r²SCAN+rVV10 is usually too narrow, so it needn't be nearer the real one than the gap without."], "caution": "Some of these results are doubtful; see the notes after them.", "values": {"host_band_gap_eV": 3.07, "p_type_limit_above_valence_band_eV": null, "n_type_limit_below_conduction_band_eV": -0.37, "growth_for_these_limits": "the best for each doping", "are_only_lower_bounds": true}, "structure": {"cell": {"a": 9.661}, "sites": [["K", "8c", 0.25, 0.25, 0.25], ["Pt", "4a", 0, 0, 0], ["Cl", "24e", 0.2407, 0, 0]], "relaxed_in": "r²SCAN+rVV10", "starting_structure": "a measured one from the Crystallography Open Database"}, "ground_state": {"method": "r²SCAN+rVV10", "program": "our DFT code", "energy_above_hull_meV_per_atom": 0, "magnetic_order": "none"}, "notes_on_the_results": {"notes": ["The limits are from vacancies of K, Pt and Cl; the vacancy of a whole PtCl₆ ion; interstitial K, Pt and Cl; the antisites Cl on K, Cl on Pt, K on Cl, Pt on Cl, Pt on K and K on Pt. Net charges are in brackets, with any spin. With its electrons paired, each is taken at its usual charges, or, if it has none, at growing charges of both signs, up to one that is too great for it, and beyond 4 only as far as its ions' full charges lead. Unpaired electrons are tried where one of those states has a level for them. A listed state needn't be the defect's stable one anywhere in the gap, and at a high charge may include carriers that the host traps beside it. No molecular ion was calculated as an interstitial. The supercell has 54 atoms, and its images lie 11.8 Å apart. There, at one mean-value k-point, away from Γ, VASP relaxed 75 defect structures with PBEsol, and then, with r²SCAN+rVV10, each defect's best at each charge that it held. A relaxation stops, often at its first step in the second functional, once it is predicted to gain under 4 meV more in the first or 8 meV in the second, and that gain is counted. One that runs out of steps may have up to 50 meV left. The size correction (after Kumagai and Oba) uses a static permittivity of 6.7.", "Aligned by the mean electrostatic potential, HSE06's valence-band top lies 0.73 eV below r²SCAN+rVV10's, and its conduction-band bottom 0.40 eV above r²SCAN+rVV10's, whose gap is 1.93 eV with the supercell's settings. These values leave out spin–orbit coupling, which narrows the ground state's gap by 0.13 eV. In compounds of Pt, HSE06's gap may err either way, and the limits with it, which we haven't checked. The chemical potentials are bounded by the crystal's competing phases, calculated in our DFT code with r²SCAN+rVV10 at 0 K. Any lower form of its own formula is ignored.", "p-type limit: not settled, since the whole cell rearranged around Pt on K (3+), which might pin first. The structures that did settle put it at −0.03 eV or more, counted from the valence-band top into the gap. Only with the Fermi level at that value would the PtCl₆ vacancy (2+), interstitial Cl (+) and interstitial Pt (4+) cost nothing. This is with chemical potentials, counted from the elements at 0 K, of −4.55 eV for K, −2.39 eV for Pt and −0.36 eV for Cl.", "In that growth, with the Fermi level at the valence-band top, the formation energies, in the order in which the donors would pin it, are 0.05 eV for the PtCl₆ vacancy (2+), 0.03 eV for interstitial Cl (+), 0.10 eV for interstitial Pt (4+), 0.63 eV for interstitial Pt (3+, spin 1/2), 0.44 eV for the Cl vacancy (+), 1.02 eV for interstitial Pt (2+), 1.12 eV for K on Cl (2+), 0.96 eV for interstitial K (+), 3.32 eV for Pt on Cl (3+), 1.60 eV for K on Cl (+, spin 1/2), 1.69 eV for Pt on K (+), 3.64 eV for Pt on Cl (2+, spin 1/2), 2.54 eV for interstitial Pt (+, spin 1/2), 2.79 eV for Cl on Pt (+) and 4.54 eV for Pt on Cl (+). For a lower form of Pt on Cl (3+) and Pt on Cl (5+) there is only a rough estimate from PBEsol, by which each would pin the Fermi level later. Around the PtCl₆ vacancy (2+), its 8 nearest K (at first 4.18 Å away) move about 0.35 Å outwards, counted from where the ion's middle was.", "n-type limit: −0.37 eV, counted from the conduction-band bottom into the gap, and so inside the band. Only with the Fermi level there would the K vacancy (−) cost nothing. In a gap this wide, the error in that edge leaves it open whether n-type doping is hindered. This is in the growth that favours n-type doping most, with chemical potentials, counted from the elements at 0 K, of −3.45 eV for K, 0.00 eV for Pt and −1.13 eV for Cl, in equilibrium with elemental Pt and solid KCl from the Materials Project.", "In that growth, with the Fermi level at the conduction-band bottom, the formation energies, in the order in which the acceptors would pin it, are 0.37 eV for the K vacancy (−), 0.60 eV for the Cl vacancy (−), 3.16 eV for K on Pt (3−), 4.25 eV for Cl on K (4−), 4.59 eV for the Pt vacancy (4−), 2.67 eV for Cl on K (2−), 1.39 eV for interstitial Cl (−), 4.41 eV for the Pt vacancy (3−, spin 1/2), 4.86 eV for Cl on Pt (3−), 3.36 eV for Pt on Cl (2−, spin 1/2), 3.85 eV for K on Pt (2−, spin 1/2), 2.33 eV for Cl on K (−, spin 1/2), 2.40 eV for Pt on Cl (−), 4.85 eV for Cl on Pt (2−, spin 1/2) and 5.39 eV for Cl on Pt (−). Where a defect costs more at a greater charge, by these energies it never takes that charge with the Fermi level in the gap. For Cl on Pt (5−) there is only a rough estimate from PBEsol, by which it would pin the Fermi level later. Around the K vacancy (−), its 12 nearest Cl (at first 3.42 Å away) move about 0.05 Å outwards.", "Cl on K (2+), Cl on K (+), Cl on Pt (3+), Cl on Pt (2+), K on Cl (4+), K on Cl (3+), Pt on K (3+) and Pt on K (2+) are left out, since each doesn't hold that charge here, and takes electrons from the valence band or from distant atoms. Cl on K (3−), K on Cl (2−), K on Cl (−) and Pt on Cl (3−) are left out, since each doesn't hold that charge here, and gives electrons to the conduction band or to distant atoms. Whether a defect holds a charge was tested only in PBEsol or r²SCAN, so a state that is left out might be held with the Fermi level between r²SCAN's band edge and HSE06's. The n-type limit lies beyond r²SCAN's own band edge, so such a state could pin the Fermi level sooner. A hole or an electron in a wide orbital that is made of a band's own states is taken to move with that band's edge from r²SCAN to HSE06. The formation energies above include that change, which is 0.80 eV for Pt on Cl (2−, spin 1/2).", "A self-trapped electron in the perfect crystal, which isn't counted here, costs nothing with the Fermi level 0.26 eV below the conduction-band bottom, so by this method it pins the Fermi level there first.", "The remaining notes are on the crystal's structure and ground state.", "An estimate puts this formula's other structure higher. It rests on a stored DFT result in our DFT code's r²SCAN, shifted by a fit to the scale of our DFT code's r²SCAN+rVV10. Only the shift depends on a structure that a learned potential relaxed."]}, "run_times": {"this_property": ["Our DFT code, r²SCAN single point, 2 runs (9 atoms): 4 s (4×4×4 k-mesh) and 6 s (6×6×6 k-mesh) on 4 vCPUs (AMD EPYC).", "Our DFT code, r²SCAN single point with band energies, 2 runs (9 atoms, 4×4×4 k-mesh): 5 s (bands at 20 k-points) and 6 s (bands at 3 k-points) on 4 vCPUs (AMD EPYC).", "Our DFT code, HSE06 single point (9 atoms, 4×4×4 k-mesh): 14 s on 16 vCPUs (Intel Xeon).", "Our DFT code, r²SCAN single point with band energies (9 atoms, 5×5×5 k-mesh, bands at 4 k-points): 5 s on 4 vCPUs (Intel Xeon).", "Our DFT code, r²SCAN DFPT Γ-point phonons, permittivity and Born charges with their ground state (9 atoms, 4×4×4 k-mesh, further k-points of its own for the field's response): 19 s on 16 vCPUs (Intel Xeon).", "pydefect, finite-size charge corrections, 107 runs: 1 to 4 s each on 4 vCPUs, summing to 4.2 min.", "Its runs, timed or not, include those on the perfect crystal, and any on an element, but not those behind its hull of competing phases."]}}